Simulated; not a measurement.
{"formula": "Np(PO4)F", "space_group": "P2_1/c", "property": "a calculation that gave no result", "of": {"calculation": "the phonons' Boltzmann equation", "settings": {"functional": "r2SCAN", "temperature": 300, "grain": 100}}, "method": {"name": "the phonons' Boltzmann equation, for the crystal as relaxed in r²SCAN", "program": "dft"}, "notes": ["The remaining notes are on the crystal's structure and ground state.", "A partly filled 5f shell has several states in r²SCAN, and a calculation can end in one that is up to 0.1 eV per atom above the lowest, with another gap and another ranking of the magnetic orders. An order of the 5f electrons can distort a crystal far more here than it really does: in our tests it strained a cubic one by 3.5%.", "The ground state's moments on neptunium are the spins alone, without the orbital moments that spin–orbit coupling brings. The real moments on neptunium, and their order, may be quite different, or they may vanish.", "r²SCAN puts the filled 5f levels of neptunium too high and the empty ones too low, so the real gap may be much wider than r²SCAN's, as it was by 1.5 to 2 eV in our tests of three dioxides.", "r²SCAN can choose the wrong magnetic order, or give one to a crystal that really has none."], "structure": {"cell": {"a": 6.959, "b": 6.319, "c": 8.659, "beta": 91.7}, "sites": [["Np", "4e", 0.2477, 0.1515, 0.4464], ["P", "4e", 0.2556, 0.6834, 0.6047], ["O", "4e", 0.0794, 0.6745, 0.0628], ["O", "4e", 0.2555, 0.6152, 0.7721], ["O", "4e", 0.2627, 0.0058, 0.9957], ["O", "4e", 0.4256, 0.6638, 0.0741], ["F", "4e", 0.2273, 0.1917, 0.7138]], "relaxed_in": "r²SCAN", "starting_structure": "a calculated one from the Materials Project"}, "ground_state": {"method": "r²SCAN", "program": "dft", "energy_above_hull_meV_per_atom": 0, "magnetic_order": "antiferromagnetic"}, "notes_on_the_results": {"notes": ["The conductivity isn't settled, since in 2 of the first 2 pairs of displaced supercells the electrons settled with other magnetic moments than the crystal's at rest.", "The remaining notes are on the crystal's structure and ground state.", "The crystal's relaxation began in space group Pnma with 28 atoms in the primitive cell, and didn't keep that symmetry."]}, "run_times": {"this_calculation": ["Drawing of randomly displaced supercells: 5 s on 4 vCPUs (AMD EPYC).", "r²SCAN single point, with its SCF unconverged, 2 runs (spin-polarised): 77 min (280 atoms, 2 k-points) and 99 min (168 atoms, 2×2×2 k-mesh) on 16 vCPUs (AMD EPYC).", "r²SCAN single point, 2 runs (spin-polarised): 4.3 h (168 atoms, 2×2×2 k-mesh) and 5.1 h (280 atoms, 2 k-points) on 32 vCPUs (Intel Xeon).", "r²SCAN single point, 2 runs (spin-polarised): 65 min (280 atoms, 2 k-points) and 89 min (168 atoms, 2×2×2 k-mesh) on 16 vCPUs (AMD EPYC).", "Together these used 389 vCPU-hours."]}}